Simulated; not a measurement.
{"fragment": "Ti(N(CH3)2)2Cl2", "formula": "TiC4H12N2Cl2", "covered_by": "Al*, 24 in the cell, or 17.5 a nm²", "face": "γ-TiAl(110)", "about": "Part of a network of reactions for the thermal atomic layer deposition of TiAl on itself. The slab was cut from the crystal at rev-vdW-DF2's lattice (a = 2.808, c = 4.064 Å), and is 8.4 Å thick, with its lowest 57% of atoms held and Al outermost. Its indices are those of the usual four-atom cell, whose a is √2 times that one. In rev-vdW-DF2 it had the lowest surface energy, by only 1 to 3%, of 8 endings of 5 low-index faces that aren't polar, each in its smallest cell, at chemical potentials midway between those of the film's equilibria with its two neighbouring solids. In rev-vdW-DF2's tests of this slab with Cl, CO and an adatom, a finer k-mesh than the energies' moved an energy of adsorption by up to 0.02 eV (1.3%), a wider cell (where the site was the same) by 0.02 eV (1.4%), and more held layers by 0.09 eV (6.0%), where the percentages are of those energies' mean size. The film is taken to be this form of the crystal, though it may grow in another, or be amorphous. The clean slab has no moment in rev-vdW-DF2, but r²SCAN+rVV10 has a magnetic state that is 5 meV an atom lower, which isn't used.", "method": "Plane-wave PAW DFT in our DFT code. rev-vdW-DF2 made the structures and vibrations, from starts that learned potentials proposed, and r²SCAN+rVV10, optB88-vdW and RPBE are single points on those structures. optB88-vdW is close kin to rev-vdW-DF2, so their agreement shows little. RPBE has no dispersion, so it binds large fragments too weakly, to the slab and to each other. A star marks what is adsorbed. Energies are electronic, with no zero-point energy unless they say so. PET-MAD ran with D3 dispersion. The slab is Al48Ti36, with its lowest 48 atoms held, in a cell of 1.37 nm² by 30 Å, with a dipole correction. Its k-mesh is 2×2 shifted for structures and 3×3 for energies, which are extrapolated from a Gaussian smearing of 0.2 eV. Each energy had a search for lower electronic states. rev-vdW-DF2's also tested for a magnet, and the other methods have spin only where it found one. In a bond or a structure the slab's atoms are marked (s) and the layer's (l), and z is from the slab's highest atom under the layer alone. Atoms count as bonded within 1.22 times the sum of their covalent radii plus 0.1 Å, and hollows of different stacking aren't told apart. Wavenumbers are with the slab held still, so by the reduced mass the stretch of a bond to one of its atoms is too low, by up to about half where that atom is much the lighter. The layer is held still too, so the stretch of a heavy atom's bond to one of its light atoms can be several times too low. The layer serves as the surface. Its atoms stay near their places in the lowest arrangement found in which all touch the slab, and none of the slab's moves by over about 1.8 Å. Each energy is taken against that layer alone. Whatever the equation names is added to the whole layer. Whether such a layer would form, or last at a process's temperature, isn't tested here.", "the_layer_alone_in_rev-vdW-DF2": {"copies_by_their_bonds": {"Al to 4 Al and 1 Ti": 12, "Al to 1 Al": 12}, "contacts_of_bonding_length_between_copies": {"Al–Al": 72}}, "known_errors": ["Against 9 binding energies of H, O and small molecules on Ru, Rh and Ir, derived from measurements, the mean absolute error was 0.33 eV (29% of the mean size) in rev-vdW-DF2, 0.49 (43%) in r²SCAN+rVV10, 0.33 (29%) in optB88-vdW and 0.29 (25%) in RPBE. In rev-vdW-DF2, all of them were too strong. RPBE's error is mostly that of NH₃ and two alkanes, which it binds too weakly or not at all. In rev-vdW-DF2, 7 differences between them of over 0.2 eV (0.61 on average) were 25% off, and 100% had the right sign. So rev-vdW-DF2 missed our pass mark (0.2 eV and 25%, with differences under 50% off and 85% right in sign). Trends between faces are barely tested. No measured case had a halogen, a precursor or a large ligand, or was on Mo or a compound.", "In all 26 whole reactions that were checked against tabulated enthalpies (of metal halides, carbonyls and RuO₄), all four methods put the way from the gaseous precursor to the film too far uphill, by a mean 1.6 to 1.9 eV a molecule (47% to 57% of the mean size). Their spread doesn't show this error, and how it's shared among the steps is unknown.", "That check is of clean faces. Among spectators only two values were checked, water's binding among O on Ru and CO's barrier to burning among O on Rh (with 0.44 of a layer, against the measured 0.5), and the mean absolute error was 0.18 eV (20% of the mean size) in rev-vdW-DF2, 0.33 (37%) in r²SCAN+rVV10, 0.18 (21%) in optB88-vdW and 0.27 (30%) in RPBE. These are too few for a pass.", "A lower arrangement may exist. A fragment that is no step's reactant has seldom had such a start.", "Of 161 random states and tops on covered faces, a search twice as long from another seed found one lower by over 0.1 eV for 29 (18%), by 1.12 eV at most, and only a higher one for 25. It found one for 1 of the 2 that had none.", "In 14 random cases with no spin in the narrower cells, VASP's r²SCAN+rVV10 gave the saddles' heights over their two ends within 0.008 eV of this program's on average (1.0% of their mean size), and 0.04 eV at worst."], "search": "The learned potential PET-MAD relaxed 112 starts, and then 96 changes to the lowest. The starts brought the free molecule down onto the layer, and as that could bond its centre to the surface, 72 more were docked. Another learned potential relaxed the lowest again, with more starts. DFT relaxed 3 of the proposed structures.", "reaction": "Ti(N(CH3)2)2Cl2(g) → Ti(N(CH3)2)2Cl2*", "its_energy_eV": {"covered": {"rev-vdW-DF2": -1.59, "r²SCAN+rVV10": -1.87, "optB88-vdW": -1.64, "RPBE": 0.47, "range": "2.34 eV, 168% of their mean size (0.28 eV without RPBE)", "signs": "differ, but only by RPBE's"}, "clean": {"rev-vdW-DF2": -2.32, "r²SCAN+rVV10": -2.51, "optB88-vdW": -2.41, "RPBE": -0.43}}, "rise_from_the_clean_face_eV": {"rev-vdW-DF2": 0.73, "r²SCAN+rVV10": 0.64, "optB88-vdW": 0.76, "RPBE": 0.9, "range": "0.26 eV, 34% of their mean size (0.12 eV without RPBE)", "signs": "agree"}, "in_rev-vdW-DF2": {"bonded": "Ti to 5 Al; N to 1 Al (×2); Cl to 1 Al (×2)", "bonded_on_the_clean_face": "Ti to 4 Al and 1 Ti; N to 1 Al (×2); Cl to 1 Al (×2)", "bonds_to_the_slab_Å": {"Ti1–Al(l)": [2.77, 2.89, 2.89, 2.92, 2.92], "N6–Al(l)": [1.94], "N15–Al(l)": [1.94], "Cl20–Al(l)": [2.38], "Cl21–Al(l)": [2.38]}, "own_bonds_Å": {"Ti1–N6": 2.29, "C2–N6": 1.48, "N6–C7": 1.49, "Ti1–N15": 2.29, "C11–N15": 1.49, "N15–C16": 1.48, "Ti1–Cl20": 2.42, "Ti1–Cl21": 2.42}, "bader_charge_e": -1.74, "bader_charges_e": {"Ti1": 1.35, "C2": 0.3, "N6": -1.36, "C7": 0.29, "C11": 0.29, "N15": -1.36, "C16": 0.3, "Cl20": -0.77, "Cl21": -0.77}, "work_function_eV": {"the_layer_alone": 4.44, "with_it": 3.84}, "moment_of_the_cell_μB": 0.4, "structure_Å": "Ti1 0.00 0.00 4.32; C2 1.31 2.70 5.51; H3 0.98 2.47 6.54; H4 2.17 3.39 5.58; H5 0.49 3.22 5.00; N6 1.70 1.46 4.80; C7 2.96 1.01 5.43; H8 3.69 1.84 5.46; H9 2.79 0.67 6.47; H10 3.42 0.18 4.88; C11 -2.96 -1.01 5.44; H12 -2.78 -0.67 6.47; H13 -3.42 -0.18 4.88; H14 -3.68 -1.84 5.46; N15 -1.70 -1.46 4.80; C16 -1.31 -2.70 5.51; H17 -0.49 -3.22 5.00; H18 -2.17 -3.39 5.58; H19 -0.97 -2.47 6.54; Cl20 -1.56 1.66 5.15; Cl21 1.56 -1.66 5.15; Al(l) 0.00 0.00 1.55; Al(l) -1.97 1.53 2.80; Al(l) 1.94 1.59 2.88; Al(l) -1.94 -1.58 2.88; Al(l) 1.97 -1.53 2.80"}, "doubts": ["Some of these results are doubtful; see the notes after them."], "notes_on_the_results": {"doubts": ["Ti(N(CH3)2)2Cl2* has a moment, but r²SCAN+rVV10 would make the whole slab a magnet. So that method ran without spin, and its energy includes rev-vdW-DF2's change with spin, of -0.00 eV."]}, "run_times": ["a search for a fragment's layers with the learned potential PET-MAD (114 atoms): 3,559 s on 16 vCPUs (AMD EPYC).", "anneals by molecular dynamics, and relaxations with a learned potential, and not DFT (108 atoms): 106 s on one shared H100.", "relaxations with a learned potential, and not DFT, 2 runs (108 to 129 atoms): 1 to 23 s each on one shared H100.", "rev-vdW-DF2 relaxation of a slab in our DFT code, 5 runs (108 to 129 atoms): 40 to 1,108 s each on 16 vCPUs (AMD EPYC, Intel Xeon).", "rev-vdW-DF2 single point on a slab in our DFT code, with a search for lower electronic states, 4 runs (108 to 129 atoms): 25 to 504 s each on 16 vCPUs (AMD EPYC, Intel Xeon).", "a search for a fragment's poses with the learned potential PET-MAD (129 atoms): 2,291 s on 16 vCPUs (Intel Xeon).", "r²SCAN+rVV10 single point on a slab in our DFT code, with a search for lower electronic states, 2 runs (108 to 129 atoms): 266 to 521 s each on 16 vCPUs (Intel Xeon).", "optB88-vdW single point on a slab in our DFT code, with a search for lower electronic states (108 atoms): 95 s on 16 vCPUs (Intel Xeon).", "RPBE single point on a slab in our DFT code, with a search for lower electronic states (108 atoms): 35 s on 16 vCPUs (AMD EPYC).", "rev-vdW-DF2 single point on a slab in our DFT code, with a search for lower electronic states (129 atoms): 217 s on 32 vCPUs (AMD EPYC).", "rev-vdW-DF2 force constants of an adsorbate by finite differences in our DFT code, 4 runs (129 atoms): 808 to 1,521 s each on 16 vCPUs (AMD EPYC, Intel Xeon).", "optB88-vdW single point on a slab in our DFT code, with a search for lower electronic states (129 atoms): 263 s on 32 vCPUs (AMD EPYC).", "RPBE single point on a slab in our DFT code, with a search for lower electronic states (129 atoms): 137 s on 32 vCPUs (AMD EPYC)."]}